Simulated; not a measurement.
{"formula": "KRa2IO6", "space_group": "Fm-3m", "property": "refractive index and optical absorption", "method": {"name": "r²SCAN by independent particles, moved to HSE06's gap, without excitons, local fields, phonons or spin–orbit coupling", "program": "dft", "known_error": "In our tests on 54 crystals with direct gaps over 1.2 eV, it missed the refractive index measured below the gap by 3% on average, while Abbe numbers were about a quarter too high, and absorption near the edge was often only half the measured."}, "notes": ["If p, d or f levels of I form a band edge, spin–orbit coupling mixes them, which can brighten a weak or forbidden transition, though not one that parity forbids.", "The remaining notes are on the crystal's structure and ground state.", "Nearly all the compounds of Ra from which the hull is built are copies of like elements' compounds, so a missing competing phase is likelier than usual.", "The gap in r²SCAN is typically 20 to 30% too narrow, by our tests."], "structure": {"cell": {"a": 8.745}, "sites": [["K", "4a", 0, 0, 0], ["Ra", "8c", 0.25, 0.25, 0.25], ["I", "4b", 0.5, 0.5, 0.5], ["O", "24e", 0.2845, 0, 0]], "relaxed_in": "r²SCAN", "starting_structure": "a guess, made by putting other elements into another crystal's structure, with its cell estimated from like compounds, by learned potentials and a fit to DFT's volumes"}, "values": {"refractive_index_at_long_wavelengths": 1.83, "electronic_permittivity": 3.36, "refractive_index_at_589_nm": 1.86, "abbe_number": 51, "onset_of_direct_absorption_at_1_per_μm_eV": 5.55, "onset_above_band_gap_eV": 0.86, "onset_of_direct_absorption_at_10_per_μm_eV": 6.18, "direct_absorption_at_589_nm_per_μm": 0, "efficiency_of_an_ideal_solar_cell_0.5_μm_thick_by_direct_absorption_percent": 0.0}, "ground_state": {"method": "r²SCAN", "program": "dft", "energy_above_hull_meV_per_atom": 0, "magnetic_order": "none"}, "notes_on_the_results": {"notes": ["Every transition is moved up by 1.08 eV, which makes the least direct gap 4.69 eV, as in HSE06. That is also its band gap.", "The transition across r²SCAN's least direct gap, at Γ, is forbidden or nearly so: its Kane energy 2|p|²/m is under 0.01 eV. The first transition at that point whose mean Kane energy is 1 eV or more lies 0.87 eV higher.", "Direct absorption that is under 1 per μm, but can still matter in a thick piece, begins at the least direct gap of 4.69 eV.", "Up to 12 eV, the mean ε₂, smoothed by 0.1 eV, has peaks of 1.9 at 6.8 eV, 4.9 at 9.8 eV and 6.3 at 10.9 eV.", "The onsets share the error of HSE06's gap. In our tests on crystals other than halides to which it gave 4 to 6 eV, HSE06 missed 14 measured band gaps by 0.4 eV on average, nearly always too narrow, and 28 edges of absorption by as much, either way."]}, "run_times": {"this_property": ["HSE06 single point with band energies (10 atoms, 3×3×3 k-mesh, bands at 3 k-points): 20 s on 16 vCPUs (Intel Xeon).", "r²SCAN single point with independent-particle optics, 2 runs (10 atoms, 5×5×5 k-mesh): 5 s (1 k-point for the optics, 30 empty bands) and 35 s (45 empty bands, k·p interpolation between the k-points) on 4 vCPUs (AMD EPYC).", "Together these used 8.0 vCPU-minutes."]}}